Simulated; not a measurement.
{"formula": "SrIrO4", "space_group": "Cmc2_1", "property": "magnetocrystalline anisotropy and orbital moments", "method": {"name": "r²SCAN with spin–orbit coupling, in the projected form, by second variation, without the spins' canting", "program": "dft", "known_error": "Our tests hardly cover such a crystal, and so don't give its error. r²SCAN has no unique form for spins that can tilt. On 60 random magnets with small cells, in the DFT code but with older PAW data and coarser k-meshes, the spin–orbit part in its multicollinear form, which we trust less, differed from the projected form's by a median of 21%, and had the other sign for 6."}, "notes": ["These values belong to the calculated collinear order, which may well not be the real one, and another order would have others.", "With so heavy an element, second variation can be a third off a self-consistent result.", "With 4d and 5d ions we have set three insulators against measurements, whose sizes are uncertain by a factor of two or three. For SrRu₂O₆ and NaOsO₃ r²SCAN gave the measured easy axis, but a smaller size, by up to about five times, or fifteen with canting left out. For (NH₄)₂ReF₆, with rubidium standing in for its ammonium, it gave about twice the size that a powder's susceptibility suggests, and the other sign.", "The anisotropy is for 0 K, and includes the dipolar energy. We haven't tested the orbital moments against measurements.", "An element's sites are numbered as they come in the structure.", "The remaining notes are on the crystal's structure and ground state.", "The ground state's two gaps alone don't show whether spin–orbit coupling has inverted the bands.", "With spin–orbit coupling a gap in r²SCAN is usually too narrow, unless the bands are inverted, so it needn't be nearer the real one than the gap without.", "The magnetic orders were compared without spin–orbit coupling, which is strong on Ir, and can change which is lowest.", "r²SCAN can choose the wrong magnetic order, or give one to a crystal that really has none."], "caution": "The crystal's structure or ground state is in some doubt; see the notes after the results.", "structure": {"cell": {"a": 3.831, "b": 14.413, "c": 5.753}, "sites": [["Sr", "4a", 0, 0.1548, 0], ["Ir", "4a", 0, 0.4132, 0.0528], ["O", "4a", 0, 0.0778, 0.5707], ["O", "4a", 0, 0.3035, 0.2306], ["O", "4a", 0, 0.3472, 0.782], ["O", "4a", 0, 0.4687, 0.3846]], "relaxed_in": "r²SCAN", "starting_structure": "a calculated one from the Alexandria database"}, "values": {"anisotropy_constant_MJ_per_m3": 19.9, "anisotropy_energy_meV_per_magnetic_atom": 9.8, "easy_axis": "b", "hard_axis": "c", "direction_is_clear_of_the_known_error": null, "orbital_moments_μB": {"spins along b": {"Ir": -0.052, "O2": -0.004, "O3": 0.021, "O4": 0.01}, "spins along a": {"Ir": -0.013, "O2": 0.025, "O3": 0.038, "O4": 0.026}}}, "ground_state": {"method": "r²SCAN", "program": "dft", "energy_above_hull_meV_per_atom": 64, "magnetic_order": "antiferromagnetic"}, "notes_on_the_results": {"notes": ["In the calculated order, spins are parallel out to 3.81 Å, and opposed in all of the Ir–Ir pairs at 3.83 Å and in all at 5.41 Å. The real crystal's pattern can be another.", "These values may be far off, even in sign, since it is an insulator whose Ir has a d orbital of the minority spin that is 57% full.", "Spin–orbit coupling is added to the collinear state by second variation. In r²SCAN the spin moments within atomic spheres are Ir ±0.92, O2 ±0.26, O3 ±0.39, O4 ±0.21 μB. The magnetic atoms are taken to be those of Ir. Without spin–orbit coupling, and on a rough k-mesh, the gap is about 0.4 eV.", "The easiest direction comes out as b. Spins along a cost 9.85 meV per magnetic atom more, and along c, the hardest, 11.78. The barrier between the first two is K = 19.86 MJ/m³, to within about 0.04 from the k-points and their smearing. The order has less symmetry than the crystal, and this is for the domain whose spins are reversed by the shortest step along [1 −1 0] and kept by that along [110].", "In meV per magnetic atom, the energy along a less that along b is made of +9.81 from spin–orbit coupling in second variation and +0.03 from the dipolar fields between the atoms (without a sample's shape). Half the change in each element's spin–orbit energy is Sr +0.06, Ir +11.34, O −0.26. That splits what two elements cause together equally between them, and would add up to the first part if second order were exact.", "Orbital moments are means over a site's atoms, projected on orthogonalised (Löwdin) atomic orbitals, in second variation, and positive where parallel to the atom's spin.", "The dipolar part is summed over the spin density of the run without spin–orbit coupling. It leaves out each atom's field on itself, taking an atom to be all the points that lie nearest to it.", "In its projected form, r²SCAN sees the spin density only along the direction that is being tested, so a tilt of the spins away from that direction has no exchange field. Symmetry lets the spins cant when they lie along some of these directions. The projected form leaves out the energy of that canting, which can exceed the whole anisotropy, and reverse its sign. Second variation in the multicollinear form, which includes canting but can also give an ion a false anisotropy, above all one of spin ½, doesn't hold here, since the spins respond too strongly in it.", "The finest k-mesh has 432 points, with a smearing of 0.05 eV. The directions are compared by their free energies at that smearing. The PAW data and the cutoff, of 627 eV, are the defaults of the DFT code.", "The remaining notes are on the crystal's structure and ground state.", "Another structure of this formula, one built by analogy with a form of SrUO₄, in space group Pbcm, lies 51 meV per atom below the crystal.", "Without a U, the gap in r²SCAN of a compound with moments on an open d shell can be several times too narrow."]}, "run_times": {"this_property": ["r²SCAN single point (24 atoms, 54 k-points, spin-polarised): 19 s on 8 vCPUs (Intel Xeon).", "NumPy and SciPy, dipolar sum over the spin density: 8 s on 8 vCPUs (Intel Xeon).", "r²SCAN single point with force-theorem magnetic anisotropy, continued from the converged state, 2 runs (24 atoms, 54 k-points, 432-point k-mesh for the non-self-consistent bands, spin-polarised): 4.2 to 5.1 min each on 8 vCPUs (Intel Xeon).", "Together these used 77 vCPU-minutes."]}}